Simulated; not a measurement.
{"formula": "Ca3Cu6Sn5", "space_group": "Immm", "property": "orbital make-up of the electronic states", "method": {"name": "r²SCAN, with Löwdin's projections of the states", "program": "our DFT code", "known_error": "In our tests on 61 crystals, our DFT code and VASP agreed within 0.05 eV on a centre and 1 point on a share nine times in ten, but another choice of orbitals often changes a share by 10 to 60% of itself, and typically moves a centre by 0.1 eV, or by 0.3 for an early metal's d and 0.7 for a metal's p."}, "notes": ["Our DFT code projects the states on free atoms' orbitals, made orthogonal by Löwdin's method, and our own script averages over energy, so counts and shares are approximate.", "A shell's centre is the mean energy of the middle 80% of its filled states, over all its element's atoms, and its marks are the means around their 10% and 90% points. Its count includes its share of the bonds, so a formally empty shell has one too.", "Energies are from the Fermi level, and states are counted down to −12 eV, or −17 for Sn 5s and Sn 5p. A shell may have gaps between its marks, so its centre is a mean and needn't be a level. Weight in a distant band can pull a mark far out, and the centre too.", "Densities of states are of both spins, and are converged to about 5%, except beside narrow peaks and in dips. Those at the Fermi level are averaged over about 0.1 eV, so beside a steep edge they take in its tail.", "The rest of the states lies in shells that aren't named, such as most elements' outer s, or in no orbital, as between the atoms. Most metals' empty p shells aren't projected on, so their neighbours' counts and shares take in part of that weight.", "The empty d shell of Ca is projected on for the shares, and not for the counts.", "The d shell of Ca is wide enough to take in part of the neighbours' states, so its weight at the Fermi level can be too high.", "These states are calculated without spin–orbit coupling, which would split Sn 5p."], "structure": {"cell": {"a": 4.352, "b": 10.002, "c": 12.768}, "sites": [["Ca", "2a", 0, 0, 0], ["Ca", "4i", 0, 0, 0.3109], ["Cu", "4h", 0, 0.1984, 0.5], ["Cu", "8l", 0, 0.2822, 0.1155], ["Sn", "2d", 0.5, 0, 0.5], ["Sn", "8l", 0, 0.3429, 0.3271]], "relaxed_in": "r²SCAN", "starting_structure": "a calculated one from the Alexandria database"}, "values": {"filled_shells": {"Cu 3d": {"electrons_per_atom": 9.8, "centre_eV": -3.23, "lower_mark_eV": -4.1, "upper_mark_eV": -2.3}, "Sn 5s": {"electrons_per_atom": 1.6, "centre_eV": -7.55, "lower_mark_eV": -9.5, "upper_mark_eV": -2.3}, "Sn 5p": {"electrons_per_atom": 3.4, "centre_eV": -2.81, "lower_mark_eV": -5.7, "upper_mark_eV": -0.5}}, "states_at_the_fermi_level_per_eV_per_atom": 0.36, "mean_states_per_eV_per_atom_in_ranges_from_the_fermi_level": {"−1.5 to 0 eV": 0.44, "−0.3 to 0 eV": 0.34, "0 to 0.3 eV": 0.33, "0 to 1.5 eV": 0.31}, "shares_at_the_fermi_level_percent": {"Sn 5p": 49, "Ca 3d": 21, "Cu 3d": 14, "Sn 5s": 5, "the rest": 11}, "states_at_the_fermi_level_per_eV_per_atom_of_its_element": {"Ca 3d": 0.36, "Cu 3d": 0.12, "Sn 5s": 0.046, "Sn 5p": 0.49}}, "ground_state": {"method": "r²SCAN", "program": "our DFT code", "energy_above_hull_meV_per_atom": 16, "magnetic_order": "none"}, "notes_on_the_results": {"notes": ["Within 1.5 eV of the Fermi level the density of states, per eV and atom and averaged over about 0.1 eV, is highest (0.51) at −0.75 eV. Within 1.5 eV of the Fermi level it is lowest (0.27) at +0.70 eV."]}, "run_times": {"this_property": ["Our DFT code, r²SCAN single point with density of states, 2 runs (14 atoms, 9×9×9 k-mesh, 17×17×17 k-mesh for the density of states): 1.8 to 2.4 min each on 16 vCPUs (AMD EPYC).", "Of these, the runs added for the analysis of the shells (methods run: r²SCAN) used 39 vCPU-minutes.", "Of these, the runs added for the analysis of the Fermi level (methods run: r²SCAN) used 29 vCPU-minutes.", "A calculation may also rest on runs that weren't added for it."]}}